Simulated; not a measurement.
{"formula": "KIn(TeO3)2", "space_group": "Pnma", "property": "the band gap in LAK, TASK, mTASK or HLE17, semilocal stand-ins for a hybrid", "method": {"name": "a meta-GGA made for gaps, starting from the crystal as relaxed in r²SCAN", "program": "VASP 6.6.1", "settings": {"functional": "HLE17"}, "run_in": "HLE17", "in_general": "Each meta-GGA is self-consistent on the ground state's structure and magnetic order, without spin–orbit coupling. Against measured gaps, our mean signed errors for s–p semiconductors and for insulators over 4.5 eV were: TASK +0.1 and −0.5 eV, mTASK +0.4 and +0.5, LAK −0.2 and −2.4, HLE17 −0.3 and −1.7, and r²SCAN −0.6 and −2.5. All were low for oxides with empty d shells, and TASK averaged −0.7 in oxides and fluorides. VASP gives the levels, and our own scripts find the band edges. Any check in GPAW calls Libxc through a wrapper of our own for LAK and HLE17, and makes some of its PAW files afresh.", "caveats": ["HLE17's authors scaled its exchange and correlation empirically, partly to match semiconductors' measured band gaps, and this crystal may have been among those used."]}, "values": {"band_gap_in_HLE17_in_eV": 3.7, "excess_of_the_least_direct_gap_over_the_band_gap_in_HLE17_in_eV": 0}, "structure": {"cell": {"a": 13.387, "b": 5.852, "c": 8.313}, "sites": [["K", "4c", 0.129, 0.25, 0.0024], ["In", "4c", 0.4064, 0.25, 0.7891], ["Te", "4c", 0.1978, 0.25, 0.5122], ["Te", "4c", 0.4255, 0.25, 0.2137], ["O", "4c", 0.3363, 0.25, 0.5531], ["O", "4c", 0.4878, 0.25, 0.012], ["O", "8d", 0.0051, 0.5078, 0.8064], ["O", "8d", 0.2023, 0.005, 0.3676]], "relaxed_in": "r²SCAN", "starting_structure": "a measured one from the Crystallography Open Database"}, "notes_on_the_results": {"notes": ["Band gap in HLE17, by VASP, on the structure that r²SCAN gave: 3.70 eV, direct, at Γ.", "Band gap in r²SCAN itself, by our DFT code in the ground state: 3.35 eV, direct, at Γ."]}, "run_times": {"this_calculation": ["VASP, HLE17 ground state and band-edge search (40 atoms, 18 k-points): 70 min on 16 vCPUs (AMD EPYC)."]}}